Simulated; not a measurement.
{"formula": "CsKMoO4", "space_group": "P2_1/m", "property": "relaxed structure and formation energy", "method": {"name": "r²SCAN", "program": "dft", "known_error": "On oxides and halides in our tests, it missed measured formation enthalpies by 0.07 eV per atom and volumes by 1% on average. Its competing phases and elements may have used any of our builds. Put on one zero, their energies agreed within 0.13 meV per atom in nine of ten, but about one magnetic run in fifty ended in another state."}, "notes": ["A learned potential took the relaxation's first steps, and DFT finished it. No distortion of lower symmetry was looked for, except any that an order of spins or orbitals brings, so the crystal may be unstable against one.", "The hull is built from a list of measured and predicted phases of these elements, in the same method. Most of those were relaxed by a learned potential and then loosely by DFT, which in a few left the potential's cell as it was.", "In our tests the cohesive energies of 22 transition metals missed by 0.4 eV per atom on average, and a compound carries its elements' errors in proportion.", "A label such as O1 counts that element's sites, in the structure's order.", "The formation energy is relative to bcc Cs, bcc K, bcc Mo and O₂ molecules.", "Our list of phases has no other structure of this formula, so none was compared.", "In a wide-gap oxide of Ti, V, Nb, Ta, Mo or W, the gap in r²SCAN is typically 0 to 15% below the measured edge of absorption, by our tests."], "values": {"formation_energy_eV_per_atom": -2.256, "energy_above_hull_meV_per_atom": 35, "cohesive_energy_eV_per_atom": 4.9, "band_gap_eV": 5.06, "gap_is_direct": true, "least_direct_gap_eV": 5.06, "density_g_per_cm3": 3.44, "volume_Å3_per_atom": 22.89, "magnetic_order": "none", "dimensions_of_bonding": 3, "is_polar": false, "nearest_neighbours_Å": {"Mo–O": 1.76, "K–O": 2.66, "Cs–O": 3.04}, "neighbours": {"Cs": "8 O at 3.04 to 3.41 Å", "K": "8 O (6 at 2.66 to 2.99 and 2 at 3.56 Å) and 2 Mo at 3.43 and 3.46 Å [1 more O at 3.91 Å]", "Mo": "4 O (1 at 1.76 and 3 at 1.77 Å) [MoO₄ tetrahedron]", "O1": "1 Mo at 1.76 Å, 3 K (1 at 2.82 and 2 at 3.56 Å) and 1 Cs at 3.04 Å", "O2": "1 Mo at 1.77 Å, 1 K at 2.77 Å and 3 Cs (1 at 3.10 and 2 at 3.41 Å)", "O3": "1 Mo at 1.77 Å, 2 K at 2.66 and 2.99 Å and 2 Cs at 3.14 and 3.39 Å"}, "shortest_distances_of_other_pairs_Å": {"Cs–Mo": 3.91, "Cs–K": 3.95}, "lowest_mixture_of_other_formulas": [{"formula": "Cs3KMo2O8", "space_group": "P-3m1", "share_of_atoms": 0.667, "formation_energy_eV_per_atom": -2.296, "structure_is_from": "Alexandria"}, {"formula": "K2MoO4", "space_group": "C2/m", "share_of_atoms": 0.333, "formation_energy_eV_per_atom": -2.282, "structure_is_from": "the Materials Project"}], "energy_above_that_mixture_meV_per_atom": 35}, "structure": {"cell": {"a": 6.588, "b": 6.501, "c": 7.88, "beta": 108.24}, "sites": [["Cs", "2e", 0.2029, 0.25, 0.4372], ["K", "2e", 0.302, 0.25, 0.9583], ["Mo", "2e", 0.7545, 0.25, 0.8252], ["O", "2e", 0.9206, 0.25, 0.0494], ["O", "2e", 0.9177, 0.25, 0.6837], ["O", "4f", 0.4156, 0.5319, 0.2163]], "relaxed_in": "r²SCAN", "before_relaxation": {"source": "a calculated one from the Alexandria database", "space_group": "P2_1/m", "cell": {"a": 6.668, "b": 6.743, "c": 7.983, "beta": 108.04}, "sites": [["Cs", "2e", 0.2012, 0.25, 0.4346], ["K", "2e", 0.31, 0.25, 0.9676], ["Mo", "2e", 0.7598, 0.25, 0.8236], ["O", "2e", 0.9218, 0.25, 0.0498], ["O", "2e", 0.9284, 0.25, 0.6855], ["O", "4f", 0.4106, 0.5355, 0.2183]]}}, "notes_on_the_results": {"notes": ["No moments survive from a start with parallel spins.", "The band gap is direct, at Γ."]}, "run_times": {"relaxation_and_ground_state": ["The learned potential PET-MAD, first guess at the structure, which DFT may not use (14 atoms): 17 s on 4 vCPUs (Intel Xeon).", "r²SCAN single point, 2 runs (14 atoms): 19 s (30 k-points, spin-polarised) and 26 s (120 k-points) on 4 vCPUs (Intel Xeon).", "r²SCAN relaxation (14 atoms, 30 k-points, 5 steps): 11 s on 16 vCPUs (Intel Xeon).", "r²SCAN single point with band energies (14 atoms, 30 k-points, bands at 75 k-points): 11 s on 16 vCPUs (Intel Xeon).", "r²SCAN single point with band energies (14 atoms, 30 k-points, bands at 20 k-points): 10 s on 4 vCPUs (Intel Xeon).", "Together these used 11 vCPU-minutes."]}}